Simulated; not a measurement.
{"formula": "YPt2Sn", "space_group": "P6_3/mmc", "property": "electric field gradients and quadrupole couplings", "method": {"name": "r²SCAN", "program": "dft", "known_error": "In our tests on 74 crystals, 83 quadrupole couplings of various elements lay typically 10% from the measured ones, and within 25% four times in five, though small ones can be far off."}, "notes": ["The gradients are for atoms at rest. Vzz is the tensor's principal value of largest size.", "Spin–orbit coupling is left out, which can move the gradients at and beside Pt and Sn. In our tests it moved some heavy elements' by next to nothing, and Bi's in Bi₂Se₃ by over half."], "caution": "Some of these results are doubtful; see the notes after them.", "values": {"sites": {"Y": {"Vzz_1e21_V_per_m2": -3.96, "asymmetry": 0.0}, "Pt": {"Vzz_1e21_V_per_m2": null}, "Sn": {"Vzz_1e21_V_per_m2": 16.8, "asymmetry": 0.0, "Vzz_axis": "along c"}}}, "structure": {"cell": {"a": 4.525, "c": 9.096}, "sites": [["Y", "2c", "1/3", "2/3", 0.25], ["Pt", "4f", "1/3", "2/3", 0.5882], ["Sn", "2a", 0, 0, 0]], "relaxed_in": "r²SCAN", "starting_structure": "a calculated one from the Materials Project"}, "ground_state": {"method": "r²SCAN", "program": "dft", "energy_above_hull_meV_per_atom": 0, "magnetic_order": "none"}, "notes_on_the_results": {"notes": ["In 10²¹ V/m², Vzz comes out as −9.88 (asymmetry 0.00) at Pt. That isn't given as a value, since it's what is left of large parts that cancel, on which our codes have disagreed.", "By Löwdin's projections, Sn's p orbital along the axis of Vzz holds 0.88 electrons, and the two across it 1.02 each on average. These counts move charge from anions to cations, so they compare only between sites with like neighbours, and to about 0.03 electron. So small an imbalance says little about the gradient.", "At Y, a coarser mesh of k-points may change the gradient by up to a quarter, or by 0.04 × 10²¹ V/m² where it is small.", "The remaining notes are on the crystal's structure and ground state.", "Learned potentials relaxed some other structures of this formula and put them higher, and DFT didn't calculate them, so one may still be lower."]}, "run_times": {"this_property": ["r²SCAN single point with electric field gradients (8 atoms, 2,916 k-points): 11 s on 16 vCPUs (Intel Xeon).", "r²SCAN single point with electric field gradients (8 atoms, 1,372 k-points): 10 s on 4 vCPUs (AMD EPYC).", "r²SCAN single point (8 atoms, 726 k-points): 13 s on 4 vCPUs (AMD EPYC).", "Together these used 4.5 vCPU-minutes."]}}